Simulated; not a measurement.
{"formula": "SrLaPd2", "space_group": "P2_1/m", "property": "optical response and colour of a metal", "method": {"name": "r²SCAN", "program": "dft", "known_error": "In our tests on 21 metals, its reflectance near 633 nm missed the measured one by 4 percentage points in the median, but by 19 to 28 in copper, TiN and AuAl₂, and in an earlier test by 38 in VN."}, "notes": ["The spectrum is that of independent particles, without local fields or spin–orbit coupling. The free electrons' damping isn't calculated, but taken as 0.1 eV. The transitions between bands are smeared by 0.1 eV, and their lifetimes, which would smooth peaks and dips, are left out.", "A reflectance is a flat surface's at normal incidence, and the colour is that of its mirror reflection in daylight. They and ε are means over polarisations. The film is free-standing and has that mean ε, and the sunlight is AM1.5G. The sphere is far smaller than the wavelength, and a value for a range is a mean over photon energy. The dip is the lowest clear local minimum from 390 to 750 nm, and its place is only rough.", "r²SCAN misplaces the f levels of La, so the transitions from or to them are unreliable.", "The lowest plasmon is taken as the first energy at which ε₁ rises through zero with an ε₂ under 2, or under 5 if that zero is sharp. The strongest peak of energy loss can lie far higher. Over 8 eV ε₁ often grazes zero, so the plasmon can be many eV wide, and another zero could have counted. Its energy hasn't been tested against measurement."], "caution": "The crystal's structure or ground state is in some doubt; see the notes after the results.", "values": {"unscreened_plasma_energy_of_free_electrons_eV": 3.46, "least_unscreened_plasma_energy_over_polarisations_eV": 3.18, "polarisation_of_plasmon_and_onset": "in the direction in which the crystal conducts best", "lowest_plasmon_eV": 9.92, "interband_onset_eV": null, "reflectance_percent": {"450 nm": 42, "550 nm": 46, "633 nm": 48, "650 nm": 48}, "permittivity_at_633_nm": {"ε1": 0.68, "ε2": 13}, "dip_in_reflectance": {"wavelength_nm": 470, "reflectance_percent": 41}, "interband_ε2": {"0.5 eV": 36, "0.75 eV": 18, "1 eV": 18, "1.25 eV": 17, "1.5 eV": 18, "2 eV": 13, "3 eV": 12, "5 eV": 5.3}, "colour_CIELAB": {"L*": 74, "a*": 1, "b*": 4, "C*": 4}, "sunlight_absorbed_by_an_opaque_piece_percent": 49, "daylight_through_a_10_nm_film_percent": 34, "width_of_hyperbolic_range_eV": 0.0, "absorption_of_a_small_sphere_in_water_um2_per_um3": {"400 to 700 nm": 19, "700 to 1350 nm": 7.5}, "mean_interband_ε2_from_800_to_2500_nm": 19}, "structure": {"cell": {"a": 6.048, "b": 4.542, "c": 8.225, "beta": 109.73}, "sites": [["Sr", "2e", 0.2314, 0.25, 0.4346], ["La", "2e", 0.2219, 0.25, 0.9295], ["Pd", "2e", 0.6499, 0.25, 0.2624], ["Pd", "2e", 0.673, 0.25, 0.816]], "relaxed_in": "r²SCAN", "starting_structure": "a guess, made by putting other elements into another crystal's structure, and relaxing or resizing it with learned potentials"}, "ground_state": {"method": "r²SCAN", "program": "dft", "energy_above_hull_meV_per_atom": 0, "magnetic_order": "none"}, "notes_on_the_results": {"notes": ["The free electrons' plasma energy is 3.46 eV (3.8 along b, 3.4 at 29° from a and 3.2 at 49° from c). The plasmon is given for light polarised in the direction in which the crystal conducts best. That polarisation's ε₁ first rises through zero at 1.22 eV, but with an ε₂ of 24 that is too damped to count as a plasmon. The lowest zero that is sharp, or has little loss, is the plasmon at 9.92 eV.", "For light polarised in the direction in which the crystal conducts best, the ε₂ of the transitions between bands is already over 1 at 0.3 eV, the lowest energy that is looked at, so no onset is given. A clear window, in which it stays under 1 just above the plasmon, is looked for only where the plasmon lies under 5 eV.", "At 633 nm, by axis, ε is −5.7 + 14i along b, 3.0 + 14i at 47° from a and 4.7 + 12i at 28° from c. Depending on the polarisation, the reflectance runs from 41 to 57%, a contrast of 17 points by the unrounded values.", "The absorption of a small sphere of it in water has no strong, clear peak between 0.5 and 5 eV, but rises to 88 μm² per μm³ by 5 eV. The sphere's plasmon needs ε₁ near −3.5 and a small ε₂.", "From 1.29 eV to 2.55 eV, ε₁ is negative for one polarisation and positive for another, and that is the widest of several such stretches. But to count as hyperbolic it has to be larger in size than ε₂ in both, and no such range is 0.05 eV wide. Within that stretch it comes nearest at 2.00 eV, where ε is −5.3 + 13i along b and 5.0 + 13i at 26° from c.", "The remaining notes are on the crystal's structure and ground state.", "Learned potentials relaxed some other structures of this formula and put them higher, and DFT didn't calculate them, so one may still be lower."]}, "run_times": {"this_property": ["r²SCAN single point with independent-particle optics (8 atoms, 280 k-points, 113 empty bands): 93 min on 4 vCPUs (AMD EPYC)."]}}